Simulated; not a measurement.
{"formula": "YAlSe3", "space_group": "Cm", "property": "effective masses", "method": {"name": "r²SCAN+rVV10 without spin–orbit coupling or phonons, as the bare bands' conductivity masses, averaged over each edge's carriers at 300 K", "program": "The DFT code and BoltzTraP2 26.3.1", "known_error": "In our tests against HSE06 with spin–orbit coupling, r²SCAN's mean masses were 8% off for the electrons of 12 semiconductors and 13% off for the holes of nine, which were mostly too light."}, "notes": ["The layers lie in the bc plane.", "A carrier's mass is the harmonic mean over directions.", "The distance to the next band is the least at one k-point, among the states within 0.1 eV of the edge.", "Coordinates of k are in the reciprocal axes of the conventional cell.", "The remaining notes are on the crystal's structure and ground state.", "The gap in r²SCAN+rVV10 is typically 20 to 30% too narrow, by our tests."], "caution": "The crystal's structure or ground state is in some doubt; see the notes after the results.", "values": {"electron_mass_mₑ": 0.74, "electron_masses_by_direction_mₑ": {"along b": 0.28, "at 8° from c": 2.2, "at 8° from the normal to the bc plane": 14}, "electron_mass_within_layers_mₑ": 0.5, "electron_density_of_states_mass_mₑ": 2.6, "effective_density_of_conduction_states_at_300_K_per_cm3": 1.1e+20, "conduction_bottom_at": "near k = (0.48, 0, −0.21)", "distance_to_the_next_conduction_band_eV": 0.81, "hole_mass_mₑ": 0.83, "hole_masses_by_direction_mₑ": {"at 4° from the normal to the bc plane": 0.33, "at 4° from c": 3.2, "along b": 4.2}, "hole_mass_within_layers_mₑ": 3.5, "hole_density_of_states_mass_mₑ": 2.1, "effective_density_of_valence_states_at_300_K_per_cm3": 7.8e+19, "valence_top_at": "near k = (0, 0.04, 0)", "distance_to_the_next_valence_band_eV": 0.16}, "structure": {"cell": {"a": 21.001, "b": 3.839, "c": 6.574, "beta": 99.6}, "sites": [["Y", "2a", 0, 0, 0], ["Y", "2a", 0.1408, 0, 0.5755], ["Al", "2a", 0.4343, 0, 0.4286], ["Al", "2a", 0.7072, 0, 0.0727], ["Se", "2a", 0.2494, 0, 0.9222], ["Se", "2a", 0.4197, 0, 0.7745], ["Se", "2a", 0.5434, 0, 0.3461], ["Se", "2a", 0.5974, 0, 0.8756], ["Se", "2a", 0.7212, 0, 0.4352], ["Se", "2a", 0.8911, 0, 0.2347]], "relaxed_in": "r²SCAN+rVV10", "starting_structure": "a calculated one from the Alexandria database"}, "ground_state": {"method": "r²SCAN+rVV10", "program": "dft", "energy_above_hull_meV_per_atom": 34, "magnetic_order": "none"}, "notes_on_the_results": {"notes": ["The conduction band comes within 0.02 eV of its bottom at the zone-boundary point k = (1, 0, 0) too.", "The remaining notes are on the crystal's structure and ground state.", "Another structure of this formula, one from Alexandria in space group Pm, lies 9 meV per atom below the crystal."]}, "run_times": {"this_property": ["r²SCAN+rVV10 single point with band energies, 5 runs (10 atoms, 36 k-points): from 15 s (bands at 280 k-points) to 27 s (bands at 320 k-points) on 16 vCPUs, summing to 1.7 min.", "r²SCAN+rVV10 single point with band energies, 2 runs (10 atoms, 36 k-points): 9 s (bands at 2 k-points) and 13 s (bands at 21 k-points) on 4 vCPUs (AMD EPYC).", "BoltzTraP2, band interpolation and Boltzmann transport (10 atoms, 5 bands, 589 irreducible k-points): 42 s on 4 vCPUs (AMD EPYC).", "Together these used 31 vCPU-minutes."]}}